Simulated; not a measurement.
{"formula": "NaCaMn2(HPO4)2(PO4)", "space_group": "C2/c", "property": "Bader charges", "method": {"name": "r²SCAN+U (U = 1.7 eV on Mn), with Bader's analysis of the density", "program": "our DFT code", "known_error": "In our tests on over 100 crystals, our DFT code's and VASP's mean charges of an element differed by 0.01 e in the median, and by about 0.3 e at most, in perchlorates, where our DFT code's match a calculation with all the electrons."}, "notes": ["Sites are numbered by element in the order of the structure's list, and are given only where an element's atoms differ by 0.05 e or more.", "A Bader charge is not an oxidation state: in a salt it's usually smaller, and in an alloy it also counts how the atoms share the space.", "Our own script averages the atoms' charges, and gives any maximum of the density on a bond between two like atoms of a non-metal or metalloid to those atoms.", "The remaining notes are on the crystal's structure and ground state.", "In our tests on oxides of divalent Mn or Ni, the gap in r²SCAN with a U was mostly too narrow, by up to 1.8 eV.", "r²SCAN+U can choose the wrong magnetic order, or give one to a crystal that really has none."], "structure": {"cell": {"a": 12.523, "b": 12.452, "c": 6.719, "beta": 115.32}, "sites": [["Na", "4e", 0, 0.052, 0.25], ["Ca", "4e", 0, 0.7131, 0.25], ["Mn", "8f", 0.2184, 0.1631, 0.6408], ["H", "8f", 0.1265, 0.5006, 0.8008], ["P", "4e", 0, 0.3099, 0.25], ["P", "8f", 0.2133, 0.1038, 0.1149], ["O", "8f", 0.0451, 0.2373, 0.4565], ["O", "8f", 0.0984, 0.3821, 0.2411], ["O", "8f", 0.1487, 0.0021, 0.5939], ["O", "8f", 0.1527, 0.4223, 0.8402], ["O", "8f", 0.1601, 0.1691, 0.902], ["O", "8f", 0.2171, 0.1704, 0.3082]], "relaxed_in": "r²SCAN+U (U = 1.7 eV on Mn)", "starting_structure": "a measured one from the Crystallography Open Database"}, "values": {"mean_charges_e": {"Na": 0.9, "Ca": 1.68, "Mn": 1.6, "H": 0.67, "P": 3.87, "O": -1.56}, "charges_of_unlike_sites_e": {"O1": -1.58, "O2": -1.55, "O3": -1.59, "O4": -1.5, "O5": -1.57, "O6": -1.58}, "mean_basin_volumes_Å3": {"Na": 8.8, "Ca": 12.2, "Mn": 10.0, "H": 1.3, "P": 2.8, "O": 15.4}}, "ground_state": {"method": "r²SCAN+U", "program": "our DFT code", "energy_above_hull_meV_per_atom": 0, "magnetic_order": "antiferromagnetic"}, "run_times": {"this_property": ["Our DFT code, r²SCAN+U single point with Bader charges (84 atoms, 48 k-points, spin-polarised): 3.8 min on 16 vCPUs (AMD EPYC)."]}}